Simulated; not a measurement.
{"formula": "MnSb2F8", "space_group": "C2/m", "property": "band gap and magnetic moments under pressure", "method": {"name": "r²SCAN+U+rVV10 (U = 1.7 eV on Mn), from cells of slightly less and more volume with the shape and atoms relaxed, at 0 K", "program": "dft", "known_error": "In our tests of r²SCAN on nine mostly stiff crystals without moments, the gap's dE/d ln V was on average 1.0 eV from the measured one and its dE/dP 7 meV per GPa, though a soft crystal's error per GPa can be many times that, and those tests say nothing of a magnet's slopes."}, "notes": ["Its molecules, chains or layers are only weakly bound to one another, so the modulus, and any slope per GPa, is rough.", "The slopes leave out spin–orbit coupling, which can change them.", "The remaining notes are on the crystal's structure and ground state.", "In our tests on five chlorides and bromides, the gap in r²SCAN with a U was up to 1.5 eV too narrow. We have tested no fluoride, whose gap may be several eV too narrow.", "r²SCAN+U+rVV10 can choose the wrong magnetic order, or give one to a crystal that really has none."], "caution": "Some of these results are doubtful; see the notes after them.", "structure": {"cell": {"a": 9.373, "b": 7.026, "c": 5.111, "beta": 107.07}, "sites": [["Mn", "2a", 0, 0, 0], ["Sb", "4i", 0.3379, 0, 0.6839], ["F", "4i", 0.133, 0, 0.7199], ["F", "4i", 0.3907, 0, 0.0896], ["F", "8j", 0.1479, 0.2032, 0.2343]], "relaxed_in": "r²SCAN+U+rVV10 (U = 1.7 eV on Mn)", "starting_structure": "a calculated one from the Alexandria database"}, "values": {"gap_slope_with_pressure_meV_per_GPa": -22.2, "gap_slope_with_log_volume_eV": 0.83, "least_direct_gap_slope_with_log_volume_eV": 0.53, "log_moment_slope_with_log_volume": 0.0, "hydrostatic_bulk_modulus_GPa": 37.3}, "ground_state": {"method": "r²SCAN+U+rVV10", "program": "dft", "energy_above_hull_meV_per_atom": 12, "band_gap_eV": 4.19, "band_gap_with_spin_orbit_eV": 4.14, "magnetic_order": "antiferromagnetic"}, "notes_on_the_results": {"notes": ["With 2% less and more volume (steps of 0.02 in ln V), and the shape and atoms relaxed, in the same magnetic order, the pressure changes by +0.81 and −0.68 GPa, which is a bulk modulus of 37.3 GPa. Each 1% of volume changes a by 0.33%, b by 0.19% and c by 0.53%, and the angles too.", "The r²SCAN+U+rVV10 gap changes by −18 meV when squeezed and by +15 meV when stretched, so dE/d ln V is 0.83 eV and dE/dP is −22.2 meV per GPa.", "The least direct gap changes by −12 meV when squeezed and by +9 meV when stretched, so its dE/d ln V is 0.53 eV and its dE/dP is −14.1 meV per GPa.", "The integral of the spin density's size, which is 0.45 μB per atom, changes by 0.00% when squeezed and by 0.00% when stretched, so d ln m/d ln V is 0.00.", "A slope of under 1 eV in the volume is within the method's error, so even its sign is unsure."]}, "run_times": {"this_property": ["r²SCAN+U+rVV10 relaxation in a fixed cell, 11 runs (22 atoms, 144 k-points, spin-polarised): from 33 s (1 step) to 2.0 min (6 steps) on 16 vCPUs (Intel Xeon), summing to 11 min.", "r²SCAN+U+rVV10 single point with band energies, 3 runs (22 atoms, 144 k-points, bands at 59 k-points, spin-polarised): 19 to 31 s each on 16 vCPUs, summing to 76 s.", "Together these used 3.4 vCPU-hours."]}}